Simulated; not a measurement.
{"formula": "InAlSb2", "space_group": "R3m", "property": "point defect", "of": {"defect": "C on Sb's site", "site": ["Sb", "3a", 0, 0, 0.6199]}, "method": {"name": "HSE06 supercell at one k-point, with the atoms held where r²SCAN+rVV10 left them after a search in PBEsol, and corrected for its size", "program": "VASP 6.6.1, with our DFT code for the band gap and the permittivities, and pydefect 0.10.1 for the correction", "known_error": "Only two deep acceptors' levels were checked, which were 0.06 and 0.13 eV deeper than measured."}, "notes": ["Only the nearest neighbours are listed, so longer bonds may be left out.", "A shallow level's depth isn't the hybrid's own, since the model takes its mass and permittivity from the study in r²SCAN.", "The remaining notes are on the crystal's structure and ground state.", "Without spin–orbit coupling, a narrow gap in r²SCAN+rVV10 of a compound of Sb, Te, Hg or Tl can be too wide as well as too narrow.", "With spin–orbit coupling a gap in r²SCAN+rVV10 is usually too narrow, so it needn't be nearer the real one than the gap without."], "caution": "Some of these results are doubtful; see the notes after them.", "values": {"host_band_gap_eV": 1.16, "stable_charges": [0, -1], "transition_levels": [{"charges": "0/-1", "above_valence_band_eV": 0.03, "below_conduction_band_eV": 1.13, "kind": "shallow acceptor"}]}, "structure": {"cell": {"a": 4.48, "c": 21.959}, "sites": [["In", "3a", 0, 0, 0], ["Al", "3a", 0, 0, 0.4989], ["Sb", "3a", 0, 0, 0.1285], ["Sb", "3a", 0, 0, 0.6199]], "relaxed_in": "r²SCAN+rVV10", "starting_structure": "a calculated one from the Alexandria database"}, "ground_state": {"method": "r²SCAN+rVV10", "program": "our DFT code", "energy_above_hull_meV_per_atom": 15, "magnetic_order": "none"}, "notes_on_the_results": {"notes": ["Charges from +1 to −1 were calculated, in a supercell of 48 atoms whose images lie 11.9 Å apart. There, at one mean-value k-point, away from Γ, VASP relaxed nine defect structures with PBEsol, and then, with r²SCAN+rVV10, the best at each charge that the defect held. A relaxation stops, often at its first step in the second functional, once it is predicted to gain under 4 meV more in the first or 8 meV in the second, and that gain is counted. One that runs out of steps may have up to 50 meV left. The size correction (after Kumagai and Oba) uses a static permittivity of 13.6 to 13.7 by axis. Of two sites it is on the one that is lowest at a charge of −1, by 0.13 eV in PBEsol. Its other charges were started only there, and on another site its levels may differ.", "VASP then ran HSE06 on two of the defect's structures and on the perfect cell, with the atoms held. Those are the states that were stable in r²SCAN or might become so, and the hybrid hasn't tested any other charge. The valence-band top is the perfect cell's highest level, moved by r²SCAN's step from its k-point to the true top, and the gap of 1.2 eV is HSE06's by our DFT code. These values leave out spin–orbit coupling, which narrows the ground state's gap by 0.22 eV.", "As the Fermi level rises through the gap, the defect's charge goes from 0 to −1. (0/−1) is shallow: no deeper state of its hole was found, and a hydrogen-like model with a calculated band mass of 0.38 free-electron masses binds it by roughly 0.027 eV. No positive state was found to be stable in the gap.", "Counting from the valence-band top, the study from r²SCAN+rVV10's energies, in the same gap, has (0/−1) shallow, about 0.027 eV from the valence-band top by a hydrogen-like model.", "At a charge of −1, it has 1 Al at 1.98 Å and 3 In at 2.26 Å, where Sb had 1 Al at 2.66 Å and 3 In at 2.78 Å.", "In HSE06 some of the charge is in a band at a charge of 0, so that state is left out.", "These further numbers aren't settled. A state at a charge of 0 isn't counted, since some of the charge is in a band. If it is counted, then by HSE06's own states, at 0 and −1, (0/−1) lies 0.03 eV above the valence-band top. The energy of so spread a hole depends on the cell. At its one k-point, the perfect crystal's highest filled level lies 0.19 eV below the valence-band top, and the hole gains up to 0.09 eV by exchange with itself.", "The remaining notes are on the crystal's structure and ground state.", "The crystal lies 15 meV per atom above another structure of this formula, one from Alexandria in space group I-42d."]}, "run_times": {"this_property": ["Our DFT code, r²SCAN single point, 2 runs (4 atoms): 4 s (108 k-points) and 7 s (338 k-points) on 4 vCPUs (AMD EPYC).", "Our DFT code, r²SCAN single point with band energies, 3 runs (4 atoms, 196 k-points): from 6 s (bands at 3 k-points) to 10 s (bands at 98 k-points) on 4 vCPUs (AMD EPYC), summing to 25 s.", "Our DFT code, HSE06 single point (4 atoms, 108 k-points): 15 s on 16 vCPUs (AMD EPYC).", "Our DFT code, r²SCAN DFPT Γ-point phonons, permittivity and Born charges with their ground state (4 atoms, 196 k-points, 9×9×9 k-mesh for the density and further k-points of its own for the field's response): 57 s on 16 vCPUs (AMD EPYC).", "pydefect, finite-size charge corrections, 9 runs: 2 to 3 s each on 4 vCPUs (Intel Xeon), summing to 20 s.", "Its runs, timed or not, include those on the perfect crystal, and the semilocal search for the defect's structures."]}}